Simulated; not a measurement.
{"formula": "CeTb2N3", "space_group": "P-3m1", "property": "relaxed structure and formation energy", "method": {"name": "r²SCAN", "program": "our DFT code", "known_error": "On compounds of trivalent lanthanides with 4f in the core in our tests, it missed measured volumes by 1.5% and five formation enthalpies by 0.1 eV per atom on average. Its competing phases and elements may have used any of our builds. Put on one zero, their energies agreed within 0.13 meV per atom in nine of ten, but about one magnetic run in fifty ended in another state."}, "notes": ["A learned potential took the relaxation's first steps, and DFT finished it. No distortion of lower symmetry was looked for, except any that an order of spins or orbitals brings, so the crystal may be unstable against one.", "The hull is built from a list of measured and predicted phases of these elements, in the same method. Most of those were relaxed by a learned potential and then loosely by DFT, which in a few left the potential's cell as it was.", "The states at the Fermi level are averaged over about 0.1 eV.", "A label such as N1 counts that element's sites, in the structure's order.", "Our list of phases has no other structure of this formula, so none was compared.", "Tb is calculated as trivalent, with its 4f electrons held in the core, so their moment and levels are left out. Its PAW file is pslibrary's, regenerated with an added f projector that was set by agreement with VASP.", "Holding 4f in the core leaves false steps in formation energy from one lanthanide to the next. The energy above the hull mostly cancels these steps. r²SCAN leaves the 4f electron of trivalent Ce at the Fermi level, which can make an insulator a metal. A partly filled 4f shell has several states in r²SCAN, and a calculation can end in one that is up to 0.1 eV per atom above the lowest. A frozen 4f shell overstates the lanthanides' contraction.", "r²SCAN can give a metal moments that are too large, or that the real one lacks, and can choose the wrong order.", "The moment on Ce is the spin alone, without the orbital moment, which opposes the spin and is usually larger."], "caution": "Some of these results are doubtful; see the notes after them.", "structure": {"cell": {"a": 3.514, "c": 8.625}, "sites": [["Ce", "1a", 0, 0, 0], ["Tb", "2d", "1/3", "2/3", 0.3382], ["N", "1b", 0, 0, 0.5], ["N", "2d", "1/3", "2/3", 0.8312]], "relaxed_in": "r²SCAN", "before_relaxation": {"source": "a calculated one from the Alexandria database", "space_group": "P-3m1", "cell": {"a": 3.522, "c": 8.618}, "sites": [["Ce", "1a", 0, 0, 0], ["Tb", "2d", "1/3", "2/3", 0.3383], ["N", "1b", 0, 0, 0.5], ["N", "2d", "1/3", "2/3", 0.8349]]}}, "values": {"formation_energy_eV_per_atom": -1.856, "energy_above_hull_meV_per_atom": 6, "band_gap_eV": 0.0, "states_at_fermi_level_per_eV_per_atom": 0.32, "unenhanced_sommerfeld_coefficient_mJ_per_K2_per_mol_of_atoms": 0.76, "density_g_per_cm3": 9.0, "volume_Å3_per_atom": 15.37, "magnetic_order_without_the_4f_moments_of_Tb": "antiferromagnetic", "kind_of_order_is_decided_in_this_method": false, "net_moment_without_the_4f_moments_of_Tb_μB_per_formula_unit": 0.0, "dimensions_of_bonding": 3, "is_polar": false, "nearest_neighbours_Å": {"Tb–N": 2.46, "Ce–N": 2.5}, "neighbours": {"Ce": "6 N at 2.50 Å, 6 Ce at 3.51 Å and 6 Tb at 3.55 Å [CeN₆ octahedron]", "Tb": "6 N (3 at 2.46 and 3 at 2.50 Å), 9 Tb (3 at 3.45 and 6 at 3.51 Å) and 3 Ce at 3.55 Å [TbN₆ octahedron]", "N1": "6 Tb at 2.46 Å", "N2": "3 Ce at 2.50 Å and 3 Tb at 2.50 Å"}, "lowest_mixture_of_other_formulas": [{"formula": "CeTb5N6", "space_group": "C2/m", "share_of_atoms": 0.8, "formation_energy_eV_per_atom": -1.902, "structure_is_from": "Alexandria"}, {"formula": "CeN", "space_group": "Fm-3m", "share_of_atoms": 0.2, "formation_energy_eV_per_atom": -1.7, "structure_is_from": "the Materials Project"}], "energy_above_that_mixture_meV_per_atom": 6}, "notes_on_the_results": {"notes": ["Through its 6 N, Ce shares edges with 6 Ce and 6 Tb, and corners with 6 Tb. Through its 6 N, Tb shares edges with 3 Ce and 9 Tb, and corners with 3 Ce and 3 Tb (Tb–N–Tb 180°).", "The formation energy is relative to fcc Ce, hcp Tb (taken without spin, though weak 5d moments would lower that metal by about 20 meV per atom in r²SCAN with 4f frozen) and N₂ molecules.", "The relaxed crystal is itself among the listed phases, one from Alexandria.", "The magnetic order is undecided, since the lowest states are too close to rank with confidence."]}, "run_times": {"relaxation_and_ground_state": ["The learned potential PET-OMat, first guess at the structure, which DFT may not use (6 atoms): 9 s on 4 vCPUs (AMD EPYC).", "Our DFT code, r²SCAN single point, 10 runs: from 5 s (6 atoms, 144 k-points, spin-polarised) to 39 s (6 atoms, 1,152 k-points, spin-polarised) on 4 vCPUs (Intel Xeon), summing to 2.7 min.", "Our DFT code, r²SCAN single point, 5 runs (spin-polarised): from 6 s (12 atoms, 200 k-points, light settings) to 47 s (24 atoms, 144 k-points, light settings) on 16 vCPUs, summing to 2.2 min.", "Our DFT code, r²SCAN relaxation (6 atoms, 540 k-points, spin-polarised, 6 steps): 13 s on 16 vCPUs (Intel Xeon).", "Our DFT code, r²SCAN single point with band energies (12 atoms, 576 k-points, bands at 168 k-points, spin-polarised): 13 s on 16 vCPUs (AMD EPYC).", "Together these used 54 vCPU-minutes."]}}